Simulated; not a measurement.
{"formula": "AgScCl4", "space_group": "C2/m", "property": "spin–orbit splittings at the band edges", "method": {"name": "r²SCAN with spin–orbit coupling", "program": "dft", "known_error": "In our tests on 11 semiconductors with no atom heavier than tellurium, r²SCAN's split-off energies were typically 5% under the measured ones (in Carrier and Wei, arXiv:cond-mat/0403409), while its gaps are usually too narrow, and its spin splittings have had only one test against measurement (Sakano et al., arXiv:1205.3005)."}, "notes": ["The bands, and so the gap, were made self-consistent with spin–orbit coupling, with no atom moved.", "The crystal has an inversion, which with time reversal keeps every level twofold, so no band's spins are split.", "Coordinates of k are in the reciprocal axes of the conventional cell.", "The remaining notes are on the crystal's structure and ground state.", "r²SCAN+rVV10 puts Cu's and Ag's filled d levels too high, so such a compound's gap is typically 1 to 2 eV too narrow, and can close."], "values": {"r²SCAN_gap_without_the_coupling_eV": 1.98, "r²SCAN_gap_with_the_coupling_eV": 1.96, "valence_top_at": "zone-boundary point k = (1, 0, −0.5)", "conduction_bottom_at": "zone-boundary point k = (1, 0, −0.5)", "valence_spin_splitting_meV": 0, "valence_spin_splitting_coefficient_α_eV_Å": 0, "conduction_spin_splitting_meV": 0, "conduction_spin_splitting_coefficient_α_eV_Å": 0}, "structure": {"cell": {"a": 13.132, "b": 3.73, "c": 6.973, "beta": 121.66}, "sites": [["Ag", "2a", 0, 0, 0], ["Sc", "2d", 0, 0.5, 0.5], ["Cl", "4i", 0.1322, 0, 0.5062], ["Cl", "4i", 0.3863, 0, 0.0873]], "relaxed_in": "r²SCAN+rVV10", "starting_structure": "a calculated one from the Alexandria database"}, "ground_state": {"method": "r²SCAN+rVV10", "program": "dft", "energy_above_hull_meV_per_atom": 39, "magnetic_order": "none"}, "notes_on_the_results": {"notes": ["Without the coupling, neither edge is a threefold level that lies clear of the other bands, so no split-off energy is given."]}, "run_times": {"this_property": ["r²SCAN single point, 2 runs (6 atoms): 7 s (72 k-points) and 14 s (300 k-points) on 4 vCPUs (Intel Xeon).", "r²SCAN single point with band energies, 3 runs (6 atoms, 72 k-points): from 8 s (bands at 20 k-points) to 18 s (bands at 133 k-points) on 4 vCPUs (Intel Xeon), summing to 36 s.", "r²SCAN+SOC single point with band energies (6 atoms, 72 k-points, with a search for the band edges over many further k-points): 9 s on 16 vCPUs (Intel Xeon).", "Together these used 6.2 vCPU-minutes."]}}